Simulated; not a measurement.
{"reaction": "SeCl(NEtMe) → SeCl + NEtMe", "what": "Loss of NEtMe from chloro(ethylmethylamido)selenium as a radical, in the gas", "ligands": {"NEtMe": "ethylmethylamido"}, "about": "Each species is calculated as one uncharged molecule in vacuum, in its lowest form found, whatever its form in a real solid, liquid or vapour. Molecules are chosen to fill series, and some have never been made.", "series": ["Loss of NEtMe from MCl(NEtMe) as a radical, in the gas", "Loss of X from SeClX as a radical, in the gas", "Loss of NEtMe from Se(NEtMe)Z as a radical, in the gas"], "method": {"program": "The DFT code, in Gaussian basis sets, with all electrons and scalar relativity (X2C).", "structures": "Shapes, conformers and spins were searched with the learned potential OrbMol-v2. The lowest few of each spin were then relaxed in PBE0-D3(BJ), which also gave the harmonic vibrations. That used x2c-TZVPPall on C and H, and the energies' basis on other atoms.", "energies": "Single points on those structures, each with a search for lower electronic states, in x2c-TZVPPall (quadruple zeta from K on) with added diffuse functions, and with no counterpoise correction. Open shells are unrestricted, and so is a singlet where that lowers it. Each species has the spin that is lowest in ωB97M-V, which is the main method. ωB97M(2) is a double hybrid.", "CCSD(T)": "On restricted Hartree–Fock orbitals, in x2c-TZVPPall, plus MP2's change on going to x2c-QZVPPall with added diffuse functions. Hf to Hg instead have cc-pwCVTZ-PP and cc-pwCVQZ-PP, with core potentials. The valence is correlated, with any shells just under it, and the rest is frozen. It isn't extrapolated to a complete basis.", "thermal_terms": "An ideal gas at 1 bar, of rigid rotors with PBE0-D3(BJ)'s unscaled harmonic vibrations. The entropy of modes under about 100 cm⁻¹ is damped by Grimme's formula. Only one conformer counts, so entropies and free energies of floppy molecules are rough. All the methods share these terms, and the spin–orbit shift.", "charges_and_bond_orders": "Intrinsic charges and spin populations come from the DFT code's own form of intrinsic atomic orbitals, and bond orders are Wiberg–Mayer indices in similar orbitals.", "spin_orbit_coupling": "Only degenerate radicals' first-order lowering is counted, from their PBE0 orbitals, or for a free atom from the DFT code's built-in PBE atom."}, "check_against_measurements": "This reaction counts as unchecked, as the check had too few cases like it. On 36 measured main-group bond enthalpies (nearly all to H, halogens or alkyls, and none of them to Ga or In), ωB97M-V is off by a mean of 10 kJ/mol (3.1%), and passes the marks that were set beforehand.", "check_of_the_search": "Of 139 random reactions that were searched again, with 2.5 times the effort and other random starts, 0 of 263 species and 2 of 32 saddles came out over 4 kJ/mol lower. The largest fall in a barrier was 41 kJ/mol (13%). The reaction enthalpies moved by a mean of 0.1 kJ/mol (0.04%). That leaves out 1 whose repeat hadn't ended.", "products_less_reactants": {"enthalpy_at_298_K_kJ_per_mol": {"ωB97M-V": 224.1, "PBE0-D3(BJ)": 224.0, "r²SCAN-D4": 215.1, "ωB97M(2)": 239.4, "CCSD(T)": 234.2}, "agreement": "The 5 values agree on its sign. They span 24 kJ/mol, or 11% of ωB97M-V's.", "its_parts_kJ_per_mol": {"ωB97M-V electronic energy": 246.3, "spin–orbit shift": -10.5, "PBE0-D3(BJ) zero-point energy": -14.3, "heating to 298 K": 2.5}, "PBE0-D3(BJ)_entropy_at_298_K_J_per_mol_K": 171, "ωB97M-V_Gibbs_energy_at_1_bar_kJ_per_mol": {"298 K": 173, "500 K": 138, "700 K": 103}, "D3(BJ)_dispersion's_part_of_PBE0's_value_kJ_per_mol": 14.4}, "the_broken_bond_in_PBE0-D3(BJ)": {"ligand": "NEtMe", "distances_Å": {"Se–N": 1.78}, "bond_order": 1.09, "relaxed_force_constant_N_per_m": 342, "ligand's_intrinsic_charge_e": -0.08, "ligand's_Bader_charge_e": -0.27, "electronic_energy_to_part_the_unrelaxed_fragments_kJ_per_mol": 260, "their_relaxation_afterwards_kJ_per_mol": {"the rest": -9, "the ligand": -6}}, "ceilings_on_the_rate": {"method": "A rough ceiling, as no path was searched: the equilibrium constant, times the rate at which the two products would rejoin if every collision of hard spheres 5 Å across did so, and at most kT/h. A barrier to rejoining, a change of spin or the need to line up makes the real rate lower, perhaps by powers of ten. It's the forward rate alone, in the high-pressure limit, so a small molecule at a reactor's pressure can be far slower, and a surface far faster. The rates aren't checked against measurements, and an error of 10 kJ/mol changes one 8-fold at 300 °C. The methods share their entropies, whose error can be tenfold too, and isn't in the spread.", "200 °C": {"log10_of_the_rate_per_s": {"ωB97M-V": -6.0, "PBE0-D3(BJ)": -5.9, "r²SCAN-D4": -5.0, "ωB97M(2)": -7.6, "CCSD(T)": -7.1}, "spread_across_methods_in_powers_of_ten": 2.7, "in_ωB97M-V": {"set_by": "the products' parting", "ΔH_kJ_per_mol": 223, "log10_of_the_prefactor_of_exp(−ΔH/RT)_per_s": 18.7}}, "300 °C": {"log10_of_the_rate_per_s": {"ωB97M-V": -1.7, "PBE0-D3(BJ)": -1.7, "r²SCAN-D4": -0.8, "ωB97M(2)": -3.1, "CCSD(T)": -2.6}, "spread_across_methods_in_powers_of_ten": 2.2, "in_ωB97M-V": {"set_by": "the products' parting", "ΔH_kJ_per_mol": 223, "log10_of_the_prefactor_of_exp(−ΔH/RT)_per_s": 18.6}}, "400 °C": {"log10_of_the_rate_per_s": {"ωB97M-V": 1.3, "PBE0-D3(BJ)": 1.3, "r²SCAN-D4": 2.0, "ωB97M(2)": 0.1, "CCSD(T)": 0.6}, "spread_across_methods_in_powers_of_ten": 1.9, "in_ωB97M-V": {"set_by": "the products' parting", "ΔH_kJ_per_mol": 222, "log10_of_the_prefactor_of_exp(−ΔH/RT)_per_s": 18.6}}}, "species": [{"species": "SeCl(NEtMe)", "name": "chloro(ethylmethylamido)selenium", "formula": "C3H8ClNSe", "spin": "singlet", "starts_relaxed": {"by the learned potential": 32, "by DFT, until clearly higher": 3}, "in_PBE0-D3(BJ)": {"bonds_to_the_centre": [{"ligand": "Cl", "count": 1, "distances_Å": {"Se–Cl": 2.226}, "bond_order": 0.78, "relaxed_force_constant_N_per_m": 176, "ligand's_intrinsic_charge_e": -0.33}, {"ligand": "NEtMe", "count": 1, "distances_Å": {"Se–N": 1.78}, "bond_order": 1.09, "relaxed_force_constant_N_per_m": 342, "ligand's_intrinsic_charge_e": -0.08}], "angles_degrees": {"Cl–Se–N": [104]}, "centre's_charge_e": {"intrinsic": 0.41, "Bader": 0.69}, "dipole_moment_D": 2.9, "highest_filled_level_eV": -6.53, "orbital_gap_eV": 4.81, "zero_point_energy_kJ_per_mol": 294.7, "entropy_at_298_K_J_per_mol_K": 388, "strongest_harmonic_infrared_bands_[cm⁻¹,km/mol]": [[340, 29], [355, 42], [1477, 26], [3016, 45], [3061, 33]], "atoms_Å": "Se 0.000 0.000 0.000; Cl 0.168 2.197 -0.317; C -2.496 -0.786 -1.839; C -1.181 -0.444 -2.496; N -0.014 -0.673 -1.647; C 1.238 -0.627 -2.379; H -2.497 -1.818 -1.485; H -3.306 -0.667 -2.560; H -2.700 -0.133 -0.990; H -1.186 0.598 -2.846; H -1.036 -1.072 -3.381; H 1.211 -1.370 -3.179; H 1.412 0.360 -2.826; H 2.063 -0.857 -1.708"}}, {"species": "SeCl", "name": "selenium monochloride", "formula": "ClSe", "spin": "doublet", "⟨S²⟩_in_ωB97M-V": 0.753, "starts_relaxed": {"by the learned potential": 8, "by DFT, until clearly higher": 1}, "in_PBE0-D3(BJ)": {"bonds_to_the_centre": [{"ligand": "Cl", "count": 1, "distances_Å": {"Se–Cl": 2.117}, "bond_order": 1.16, "relaxed_force_constant_N_per_m": 298, "ligand's_intrinsic_charge_e": -0.13}], "centre's_charge_e": {"intrinsic": 0.13, "Bader": 0.3}, "centre's_intrinsic_spin_population": 0.89, "dipole_moment_D": 0.67, "highest_filled_level_eV": -6.81, "orbital_gap_eV": 2.36, "zero_point_energy_kJ_per_mol": 2.7, "entropy_at_298_K_J_per_mol_K": 245, "strongest_harmonic_infrared_bands_[cm⁻¹,km/mol]": [[455, 21]], "atoms_Å": "Se 0.000 0.000 0.000; Cl -0.009 -1.930 0.871"}}, {"species": "NEtMe", "name": "ethylmethylaminyl radical", "formula": "C3H8N", "smiles": "CC[N]C", "spin": "doublet", "⟨S²⟩_in_ωB97M-V": 0.754}], "run_times": ["search over shapes, conformers and spins, with the learned potential OrbMol-v2, 3 runs (2 to 14 atoms): 10 to 60 s each on 4 vCPUs (AMD EPYC, Intel Xeon).", "PBE0-D3(BJ) relaxations and vibrations, in the DFT code (14 atoms): 199 s on 8 vCPUs (AMD EPYC).", "single points in four functionals, with PBE0's charges and bond orders, in the DFT code (14 atoms): 162 s on 8 vCPUs (AMD EPYC).", "PBE0-D3(BJ) relaxations and vibrations, in the DFT code, 2 runs (2 to 12 atoms): 32 to 38 s each on 4 vCPUs (AMD EPYC).", "single points in four functionals, with PBE0's charges and bond orders, in the DFT code, 2 runs (2 to 12 atoms): 37 to 47 s each on 4 vCPUs (AMD EPYC).", "CCSD(T) in a triple-zeta basis, and MP2 in a quadruple-zeta one, in the DFT code (14 atoms): 131 s on 16 vCPUs (AMD EPYC).", "CCSD(T) in a triple-zeta basis, and MP2 in a quadruple-zeta one, in the DFT code (2 atoms): 16 s on 4 vCPUs (AMD EPYC).", "CCSD(T) in a triple-zeta basis, and MP2 in a quadruple-zeta one, in the DFT code (12 atoms): 94 s on 8 vCPUs (AMD EPYC).", "PBE0-D3(BJ) single points of the two unrelaxed fragments, in the DFT code (2 atoms): 11 s on 4 vCPUs (AMD EPYC)."]}